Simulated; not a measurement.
{"material": "amorphous La₀.₉Si₀.₁O₁.₅₅ on Si", "family": "amorphous insulators on silicon, germanium and other cubic channels", "design": {"channel": "Si", "host": "La", "guest": "Si", "share": 0.1, "nitrogen": 0}, "what": "one periodic stack of amorphous La₀.₉Si₀.₁O₁.₅₅ and Si(001), with two interfaces", "formula": "La36O78Si92", "method": "A stack is periodic, with two abrupt interfaces on Si(001), and has no native oxide, interlayer, hydrogen or fixed charge. The insulator has just enough extra anions to take the electrons of the faces' cut bonds. The insulator was melted and quenched between the faces by the learned potential PET-MAD, with every mass set to 25 u, under restraints that keep the channel whole, its back bonds free of anions, the anions apart and the film unpolarised. Then r²SCAN relaxed it for up to about eight steps at one k-point, with the channel's inner planes held, and lined up the two sides by the potentials at their atoms. The insulator's edges are medians over 6 cells of the glass alone, which PET-MAD quenched and r²SCAN relaxed. They are from PBE0 with 1/ε∞ of exact exchange, in one snapshot of PET-MAD's zero-point and 300 K vibrations. The channel's edges are HSE06's at r²SCAN's lattice, with the valence edge raised as spin–orbit coupling raises r²SCAN's. The code is our DFT code, but for the channel's lattice and spin–orbit shift and the glass's ε∞, which are VASP's.", "check_against_measurements": {"summary": "This method failed its check, against internal photoemission from one group on 12 channels and photoemission from seven groups on silicon. Between channels, a change in the insulator's conduction edge over the channel's valence edge was 0.68 eV off (root mean square), where 0.5 was allowed and predicting no change gives 0.70. A change of insulator was 0.69 eV off for electrons, against 0.64, and 0.87 for holes, against 0.92. Without silica, both were about twice as far off as predicting no change. Against internal photoemission, the conduction edges of insulators other than silica lay 0.5 eV too low on silicon, on average, and 0.5 eV too high on germanium. Barriers for holes were 0.7 eV too high on average, and Al₂O₃'s and HfO₂'s on silicon 0.9 to 2.3 eV too high. Nine of the alloy channels weren't compared, SiGe among them. The channel's gap, which the barrier for electrons subtracts, is unchecked, as are the density, the permittivity and the bonds.", "properties": {}}, "caveats": ["The potential feels no long-range field, and it sets where the ions near the interface end up, and so the interface's dipole. Melting eight pairs again in r²SCAN moved their mean barriers by up to 0.7 eV, and the standard errors leave that out.", "A stack has a gap if r²SCAN gives it over 0.3 eV at its one k-point. The others are averaged in, and the mean is unsound if they are the majority.", "By our own rule, a cell is partly crystallised if its cations' strongest Bragg peak is over half a perfect crystal's. Glassy ones have 0.15 to 0.4 of it, and some lie between.", "The hybrid's gaps of these glasses can miss those of real films by about 2 eV either way. Silica's is 9.9 eV against a measured 8.9 (Afanas'ev and Stesmans, 2000)."], "against_photoemission": "This very pair wasn't compared. In the check's AlLaO₃ on Si, the insulator's conduction edge over the channel's valence edge is within 0.1 eV of one group's measured value, and the barrier for holes is 0.36 eV above what follows from that group's gap of the insulator. In the check's LaLuO₃ on Si, the insulator's conduction edge over the channel's valence edge is 0.12 eV below one group's measured value, and the barrier for holes is 0.21 eV above what follows from that group's gap of the insulator. In the check's LaScO₃ on Si, the insulator's conduction edge over the channel's valence edge is 0.18 eV below one group's measured value, and the barrier for holes is within 0.1 eV of what follows from that group's gap of the insulator. This design may miss by another amount.", "this_stack": {"electron_barrier_ev": 2.199, "hole_barrier_ev": 2.123, "r2scan_gap_at_one_k_point_ev": 1.21}, "mean_of_all_stacks": {"electron_barrier_ev": 1.986, "hole_barrier_ev": 2.338, "percent_with_a_gap": 100.0}, "partly_crystallised": false, "strongest_bragg_peak_of_the_cations": 0.363, "mean_atom_of_the_channel_faces": {"bonds_to_insulator_anions": 2.0, "bonds_to_insulator_cations": 0.0, "bonds_along_the_face": 0.0, "share_with_under_four_bonds": 0.0}, "largest_force_left_ev_angstrom": 0.192, "quench_ps": 14.1, "structure_from_learned_potential": {"lattice_angstrom": [[10.88, 0.0, 0.0], [0.0, 10.88, 0.0], [0.0, 0.0, 32.201]], "sites_fractional": [["Si", 0.0158, 0.0243, 0.4216], ["Si", 0.2245, 0.2302, 0.4282], ["Si", 0.9805, 0.4861, 0.426], ["Si", 0.2648, 0.78, 0.4204], ["Si", 0.4774, 0.9919, 0.4206], ["Si", 0.7752, 0.2751, 0.4211], ["Si", 0.5094, 0.5238, 0.4229], ["Si", 0.7285, 0.7213, 0.4253], ["Si", 0.1241, 0.3766, 0.3843], ["Si", 0.3683, 0.1333, 0.3812], ["Si", 0.1221, 0.8831, 0.3792], ["Si", 0.3716, 0.6308, 0.3804], ["Si", 0.6239, 0.3808, 0.382], ["Si", 0.8792, 0.1332, 0.379], ["Si", 0.6291, 0.8776, 0.3836], ["Si", 0.8727, 0.6229, 0.3818], ["Si", 0.0049, 0.2554, 0.3377], ["Si", 0.2511, 0.0034, 0.3373], ["Si", 0.9986, 0.7499, 0.3391], ["Si", 0.2485, 0.4996, 0.3397], ["Si", 0.5007, 0.2529, 0.3393], ["Si", 0.7518, 0.0018, 0.3392], ["Si", 0.5025, 0.7535, 0.3388], ["Si", 0.7496, 0.5005, 0.338], ["Si", 0.125, 0.125, 0.2956], ["Si", 0.375, 0.375, 0.2956], ["Si", 0.125, 0.625, 0.2956], ["Si", 0.375, 0.875, 0.2956], ["Si", 0.625, 0.125, 0.2956], ["Si", 0.875, 0.375, 0.2956], ["Si", 0.625, 0.625, 0.2956], ["Si", 0.875, 0.875, 0.2956], ["Si", 0.0, 0.0, 0.2534], ["Si", 0.25, 0.25, 0.2534], ["Si", 0.0, 0.5, 0.2534], ["Si", 0.25, 0.75, 0.2534], ["Si", 0.5, 0.0, 0.2534], ["Si", 0.75, 0.25, 0.2534], ["Si", 0.5, 0.5, 0.2534], ["Si", 0.75, 0.75, 0.2534], ["Si", 0.125, 0.375, 0.2112], ["Si", 0.375, 0.125, 0.2112], ["Si", 0.125, 0.875, 0.2112], ["Si", 0.375, 0.625, 0.2112], ["Si", 0.625, 0.375, 0.2112], ["Si", 0.875, 0.125, 0.2112], ["Si", 0.625, 0.875, 0.2112], ["Si", 0.875, 0.625, 0.2112], ["Si", 0.0, 0.25, 0.1689], ["Si", 0.25, 0.0, 0.1689], ["Si", 0.0, 0.75, 0.1689], ["Si", 0.25, 0.5, 0.1689], ["Si", 0.5, 0.25, 0.1689], ["Si", 0.75, 0.0, 0.1689], ["Si", 0.5, 0.75, 0.1689], ["Si", 0.75, 0.5, 0.1689], ["Si", 0.125, 0.125, 0.1267], ["Si", 0.375, 0.375, 0.1267], ["Si", 0.125, 0.625, 0.1267], ["Si", 0.375, 0.875, 0.1267], ["Si", 0.625, 0.125, 0.1267], ["Si", 0.875, 0.375, 0.1267], ["Si", 0.625, 0.625, 0.1267], ["Si", 0.875, 0.875, 0.1267], ["Si", 0.9973, 0.0052, 0.0832], ["Si", 0.2561, 0.2425, 0.0823], ["Si", 0.0119, 0.493, 0.0847], ["Si", 0.2494, 0.748, 0.0837], ["Si", 0.5057, 0.9983, 0.0815], ["Si", 0.751, 0.2462, 0.0837], ["Si", 0.4987, 0.5043, 0.0838], ["Si", 0.748, 0.7502, 0.0839], ["Si", 0.1301, 0.362, 0.0387], ["Si", 0.388, 0.1255, 0.0365], ["Si", 0.1316, 0.8839, 0.0433], ["Si", 0.3708, 0.6233, 0.0387], ["Si", 0.6332, 0.3834, 0.0439], ["Si", 0.8657, 0.1193, 0.0371], ["Si", 0.6257, 0.8693, 0.0365], ["Si", 0.8926, 0.6318, 0.0475], ["Si", 0.974, 0.2653, 0.9974], ["Si", 0.2715, 0.9809, 0.9974], ["Si", 0.9929, 0.7721, 0.0032], ["Si", 0.2777, 0.4643, 0.9974], ["Si", 0.5071, 0.2749, 0.9977], ["Si", 0.7713, 0.9632, 0.9902], ["Si", 0.4771, 0.7642, 0.9949], ["Si", 0.7892, 0.4939, 0.0072], ["O", 0.8663, 0.2704, 0.7426], ["La", 0.2035, 0.2057, 0.5431], ["La", 0.7283, 0.9801, 0.4925], ["La", 0.5575, 0.8075, 0.6443], ["O", 0.5263, 0.1068, 0.6738], ["O", 0.8817, 0.4769, 0.574], ["O", 0.3413, 0.8864, 0.6476], ["O", 0.6799, 0.7609, 0.7002], ["O", 0.7241, 0.2122, 0.4633], ["O", 0.797, 0.9121, 0.8298], ["La", 0.6177, 0.6384, 0.5276], ["La", 0.6707, 0.8365, 0.8822], ["La", 0.5495, 0.5734, 0.7326], ["O", 0.1883, 0.9522, 0.8694], ["O", 0.665, 0.6626, 0.7882], ["O", 0.3675, 0.8668, 0.9819], ["O", 0.6557, 0.0863, 0.7724], ["O", 0.1173, 0.7003, 0.5555], ["O", 0.9309, 0.1661, 0.8646], ["La", 0.9848, 0.1798, 0.6799], ["O", 0.4394, 0.8637, 0.746], ["O", 0.1629, 0.9186, 0.7232], ["O", 0.9598, 0.7881, 0.7442], ["O", 0.1402, 0.543, 0.7359], ["O", 0.082, 0.6868, 0.878], ["La", 0.8728, 0.1179, 0.7982], ["O", 0.1209, 0.1228, 0.4391], ["O", 0.0954, 0.7333, 0.651], ["O", 0.7383, 0.9156, 0.6288], ["O", 0.2184, 0.7478, 0.4674], ["O", 0.5113, 0.0436, 0.4668], ["La", 0.8844, 0.8121, 0.6697], ["O", 0.3764, 0.8806, 0.4327], ["O", 0.884, 0.3874, 0.9874], ["O", 0.6404, 0.4153, 0.5312], ["La", 0.1262, 0.1423, 0.8977], ["O", 0.2933, 0.2948, 0.8948], ["O", 0.442, 0.6422, 0.6765], ["La", 0.9712, 0.7813, 0.825], ["O", 0.7038, 0.1433, 0.5446], ["O", 0.5316, 0.371, 0.6323], ["O", 0.9918, 0.2066, 0.5524], ["O", 0.9358, 0.5538, 0.8019], ["O", 0.9925, 0.2118, 0.9508], ["O", 0.0976, 0.4304, 0.8835], ["La", 0.3081, 0.8997, 0.8076], ["La", 0.7486, 0.5184, 0.8308], ["La", 0.2214, 0.8013, 0.9154], ["O", 0.4872, 0.3622, 0.7459], ["O", 0.5821, 0.853, 0.5245], ["La", 0.9959, 0.7729, 0.5013], ["O", 0.0437, 0.9758, 0.7923], ["O", 0.5218, 0.7066, 0.951], ["O", 0.0334, 0.5454, 0.4686], ["O", 0.8839, 0.8629, 0.9848], ["O", 0.7819, 0.7535, 0.4711], ["O", 0.2249, 0.4903, 0.9496], ["La", 0.4034, 0.5176, 0.6077], ["O", 0.5491, 0.9431, 0.8311], ["La", 0.2381, 0.7107, 0.7037], ["O", 0.7081, 0.4587, 0.7046], ["La", 0.5675, 0.1796, 0.607], ["La", 0.5204, 0.2721, 0.4959], ["O", 0.2009, 0.1794, 0.69], ["La", 0.4088, 0.3299, 0.8136], ["O", 0.8842, 0.5987, 0.6578], ["O", 0.9249, 0.0108, 0.7235], ["O", 0.5603, 0.5899, 0.8688], ["O", 0.0578, 0.7086, 0.9633], ["O", 0.4074, 0.5653, 0.8042], ["O", 0.7275, 0.9922, 0.9424], ["La", 0.1521, 0.5385, 0.8098], ["La", 0.6569, 0.8594, 0.763], ["O", 0.0309, 0.3839, 0.6756], ["La", 0.8445, 0.3331, 0.5244], ["La", 0.2478, 0.5419, 0.5029], ["La", 0.9217, 0.4971, 0.724], ["O", 0.1843, 0.7428, 0.7932], ["O", 0.6142, 0.6261, 0.4385], ["La", 0.7707, 0.2055, 0.9105], ["O", 0.7525, 0.4142, 0.8953], ["O", 0.7523, 0.569, 0.9652], ["La", 0.1678, 0.8765, 0.6042], ["O", 0.9473, 0.9588, 0.4596], ["O", 0.4476, 0.473, 0.4652], ["Si", 0.5657, 0.0844, 0.8142], ["O", 0.2274, 0.4284, 0.5605], ["O", 0.8761, 0.899, 0.5397], ["O", 0.421, 0.2107, 0.5536], ["O", 0.6309, 0.1813, 0.846], ["La", 0.2458, 0.3748, 0.7083], ["O", 0.8142, 0.6815, 0.875], ["O", 0.4039, 0.6574, 0.535], ["La", 0.9513, 0.5667, 0.919], ["La", 0.0605, 0.5391, 0.614], ["Si", 0.0293, 0.9223, 0.7451], ["La", 0.3506, 0.0292, 0.7023], ["La", 0.735, 0.4701, 0.6281], ["O", 0.2374, 0.9904, 0.545], ["La", 0.3804, 0.874, 0.5117], ["O", 0.0148, 0.9944, 0.6337], ["O", 0.2322, 0.3479, 0.7855], ["O", 0.384, 0.7569, 0.8613], ["Si", 0.4235, 0.618, 0.8507], ["O", 0.8758, 0.3796, 0.4406], ["O", 0.402, 0.3829, 0.9844], ["La", 0.6556, 0.2493, 0.7124], ["O", 0.2725, 0.2771, 0.4735], ["O", 0.5871, 0.2644, 0.955], ["O", 0.7698, 0.233, 0.642], ["O", 0.2044, 0.0137, 0.954], ["La", 0.5805, 0.4937, 0.9346], ["O", 0.6016, 0.632, 0.6001], ["O", 0.3281, 0.5251, 0.8776], ["La", 0.8594, 0.0524, 0.5887], ["O", 0.2458, 0.5132, 0.652], ["O", 0.426, 0.121, 0.7996], ["Si", 0.2344, 0.4281, 0.9025]]}, "structure_after_r2scan": {"lattice_angstrom": [[10.88, 0.0, 0.0], [0.0, 10.88, 0.0], [0.0, 0.0, 32.201]], "sites_fractional": [["Si", 0.0128, 0.0175, 0.4213], ["Si", 0.2183, 0.2258, 0.4271], ["Si", 0.9738, 0.4834, 0.4253], ["Si", 0.2633, 0.7757, 0.4194], ["Si", 0.4684, 0.9881, 0.4224], ["Si", 0.772, 0.2652, 0.4213], ["Si", 0.5109, 0.5132, 0.4209], ["Si", 0.7217, 0.7175, 0.4256], ["Si", 0.1212, 0.3757, 0.3839], ["Si", 0.3646, 0.1293, 0.3812], ["Si", 0.1214, 0.8797, 0.3785], ["Si", 0.372, 0.627, 0.3802], ["Si", 0.6246, 0.3733, 0.3807], ["Si", 0.877, 0.1271, 0.3787], ["Si", 0.6223, 0.8757, 0.3847], ["Si", 0.8691, 0.6235, 0.3818], ["Si", 0.002, 0.2527, 0.3376], ["Si", 0.2491, 0.0012, 0.3368], ["Si", 0.9971, 0.7482, 0.3387], ["Si", 0.2474, 0.4982, 0.3392], ["Si", 0.4978, 0.2489, 0.3388], ["Si", 0.748, 0.9979, 0.3393], ["Si", 0.501, 0.7518, 0.3386], ["Si", 0.7489, 0.4982, 0.3377], ["Si", 0.125, 0.125, 0.2956], ["Si", 0.375, 0.375, 0.2956], ["Si", 0.125, 0.625, 0.2956], ["Si", 0.375, 0.875, 0.2956], ["Si", 0.625, 0.125, 0.2956], ["Si", 0.875, 0.375, 0.2956], ["Si", 0.625, 0.625, 0.2956], ["Si", 0.875, 0.875, 0.2956], ["Si", 0.0, 0.0, 0.2534], ["Si", 0.25, 0.25, 0.2534], ["Si", 0.0, 0.5, 0.2534], ["Si", 0.25, 0.75, 0.2534], ["Si", 0.5, 0.0, 0.2534], ["Si", 0.75, 0.25, 0.2534], ["Si", 0.5, 0.5, 0.2534], ["Si", 0.75, 0.75, 0.2534], ["Si", 0.125, 0.375, 0.2112], ["Si", 0.375, 0.125, 0.2112], ["Si", 0.125, 0.875, 0.2112], ["Si", 0.375, 0.625, 0.2112], ["Si", 0.625, 0.375, 0.2112], ["Si", 0.875, 0.125, 0.2112], ["Si", 0.625, 0.875, 0.2112], ["Si", 0.875, 0.625, 0.2112], ["Si", 0.0, 0.25, 0.1689], ["Si", 0.25, 0.0, 0.1689], ["Si", 0.0, 0.75, 0.1689], ["Si", 0.25, 0.5, 0.1689], ["Si", 0.5, 0.25, 0.1689], ["Si", 0.75, 0.0, 0.1689], ["Si", 0.5, 0.75, 0.1689], ["Si", 0.75, 0.5, 0.1689], ["Si", 0.125, 0.125, 0.1267], ["Si", 0.375, 0.375, 0.1267], ["Si", 0.125, 0.625, 0.1267], ["Si", 0.375, 0.875, 0.1267], ["Si", 0.625, 0.125, 0.1267], ["Si", 0.875, 0.375, 0.1267], ["Si", 0.625, 0.625, 0.1267], ["Si", 0.875, 0.875, 0.1267], ["Si", 0.9975, 0.0038, 0.0835], ["Si", 0.2558, 0.2429, 0.0826], ["Si", 0.0113, 0.4929, 0.0854], ["Si", 0.2491, 0.748, 0.0844], ["Si", 0.504, 0.9991, 0.082], ["Si", 0.7507, 0.2466, 0.0842], ["Si", 0.498, 0.504, 0.0843], ["Si", 0.7473, 0.7508, 0.0848], ["Si", 0.1284, 0.3626, 0.0394], ["Si", 0.385, 0.125, 0.0367], ["Si", 0.1291, 0.8799, 0.0438], ["Si", 0.3697, 0.6236, 0.0396], ["Si", 0.6314, 0.3828, 0.0447], ["Si", 0.865, 0.1187, 0.0384], ["Si", 0.6242, 0.8691, 0.0382], ["Si", 0.8892, 0.63, 0.0491], ["Si", 0.972, 0.2647, 0.9988], ["Si", 0.2684, 0.9777, 0.9985], ["Si", 0.988, 0.7674, 0.0043], ["Si", 0.2755, 0.4663, 0.9985], ["Si", 0.5036, 0.2764, 0.9988], ["Si", 0.7703, 0.9637, 0.9933], ["Si", 0.4768, 0.7642, 0.9965], ["Si", 0.7867, 0.4936, 0.0081], ["O", 0.8606, 0.2654, 0.7456], ["La", 0.1941, 0.2072, 0.5422], ["La", 0.7088, 0.9692, 0.4948], ["La", 0.5357, 0.7874, 0.6452], ["O", 0.5129, 0.101, 0.6792], ["O", 0.8807, 0.4843, 0.5747], ["O", 0.335, 0.8861, 0.6531], ["O", 0.661, 0.7526, 0.7011], ["O", 0.7299, 0.2044, 0.4649], ["O", 0.7949, 0.9064, 0.8308], ["La", 0.6087, 0.6324, 0.5274], ["La", 0.6759, 0.8317, 0.8848], ["La", 0.5403, 0.5642, 0.7343], ["O", 0.162, 0.9335, 0.8705], ["O", 0.6597, 0.6613, 0.7881], ["O", 0.3671, 0.8661, 0.9839], ["O", 0.6387, 0.0815, 0.7771], ["O", 0.1413, 0.7651, 0.5505], ["O", 0.9237, 0.1616, 0.867], ["La", 0.9802, 0.1711, 0.6848], ["O", 0.4204, 0.8666, 0.751], ["O", 0.1244, 0.9299, 0.7158], ["O", 0.9452, 0.7805, 0.7449], ["O", 0.1364, 0.5359, 0.7347], ["O", 0.0829, 0.6731, 0.8782], ["La", 0.8587, 0.1151, 0.801], ["O", 0.1161, 0.118, 0.439], ["O", 0.09, 0.7256, 0.6496], ["O", 0.7133, 0.9037, 0.6281], ["O", 0.2068, 0.7301, 0.4637], ["O", 0.5079, 0.0513, 0.4658], ["La", 0.8652, 0.8068, 0.6673], ["O", 0.3675, 0.8785, 0.4363], ["O", 0.882, 0.3868, 0.9893], ["O", 0.6582, 0.414, 0.5271], ["La", 0.1178, 0.1329, 0.8988], ["O", 0.2849, 0.2761, 0.9041], ["O", 0.4089, 0.6351, 0.6874], ["La", 0.9755, 0.7843, 0.8266], ["O", 0.6599, 0.123, 0.5469], ["O", 0.5287, 0.3532, 0.6363], ["O", 0.9804, 0.2021, 0.5515], ["O", 0.936, 0.5522, 0.8031], ["O", 0.9897, 0.212, 0.9523], ["O", 0.1069, 0.4233, 0.8829], ["La", 0.3108, 0.889, 0.8132], ["La", 0.7468, 0.5227, 0.8308], ["La", 0.2095, 0.7916, 0.9186], ["O", 0.475, 0.3495, 0.7467], ["O", 0.5523, 0.8376, 0.523], ["La", 0.9872, 0.7728, 0.5028], ["O", 0.0292, 0.9764, 0.7899], ["O", 0.5228, 0.7073, 0.9529], ["O", 0.0155, 0.5314, 0.4712], ["O", 0.8821, 0.8632, 0.9875], ["O", 0.7704, 0.7485, 0.4721], ["O", 0.2222, 0.4903, 0.9505], ["La", 0.3946, 0.4706, 0.5958], ["O", 0.5444, 0.9249, 0.8346], ["La", 0.2205, 0.722, 0.71], ["O", 0.7004, 0.4492, 0.7059], ["La", 0.5392, 0.1608, 0.6101], ["La", 0.5312, 0.2633, 0.4997], ["O", 0.1952, 0.1808, 0.6923], ["La", 0.4021, 0.3203, 0.814], ["O", 0.8698, 0.5952, 0.659], ["O", 0.8827, 0.0001, 0.7261], ["O", 0.5632, 0.6021, 0.8706], ["O", 0.0465, 0.7011, 0.9637], ["O", 0.406, 0.5558, 0.8072], ["O", 0.7263, 0.994, 0.9458], ["La", 0.1491, 0.5337, 0.8093], ["La", 0.6551, 0.8561, 0.763], ["O", 0.0124, 0.3782, 0.6742], ["La", 0.866, 0.356, 0.5212], ["La", 0.2463, 0.5157, 0.4925], ["La", 0.9124, 0.492, 0.7244], ["O", 0.1812, 0.7415, 0.7894], ["O", 0.6117, 0.6171, 0.4375], ["La", 0.7648, 0.2021, 0.9129], ["O", 0.7476, 0.4128, 0.8955], ["O", 0.752, 0.5692, 0.9663], ["La", 0.1579, 0.8922, 0.6105], ["O", 0.9454, 0.949, 0.459], ["O", 0.451, 0.4523, 0.4617], ["Si", 0.5582, 0.0699, 0.8206], ["O", 0.1886, 0.4288, 0.5516], ["O", 0.8605, 0.8978, 0.5403], ["O", 0.4083, 0.2689, 0.56], ["O", 0.6309, 0.1575, 0.8534], ["La", 0.2535, 0.3756, 0.7066], ["O", 0.8184, 0.678, 0.8764], ["O", 0.3932, 0.624, 0.5313], ["La", 0.9518, 0.5528, 0.9177], ["La", 0.0539, 0.5281, 0.6178], ["Si", 0.001, 0.9204, 0.7438], ["La", 0.3385, 0.0273, 0.7075], ["La", 0.7261, 0.4571, 0.6284], ["O", 0.2706, 0.0105, 0.557], ["La", 0.344, 0.8447, 0.5181], ["O", 0.9849, 0.996, 0.636], ["O", 0.2258, 0.342, 0.788], ["O", 0.3613, 0.7365, 0.8655], ["Si", 0.4225, 0.6066, 0.8539], ["O", 0.8716, 0.3738, 0.4372], ["O", 0.3998, 0.3852, 0.9862], ["La", 0.6474, 0.2403, 0.7119], ["O", 0.2612, 0.2774, 0.4725], ["O", 0.5827, 0.2655, 0.9563], ["O", 0.7558, 0.2178, 0.6418], ["O", 0.1983, 0.0054, 0.9552], ["La", 0.5799, 0.4953, 0.9349], ["O", 0.5827, 0.6115, 0.6006], ["O", 0.3507, 0.4951, 0.8816], ["La", 0.8362, 0.0577, 0.5897], ["O", 0.2456, 0.4638, 0.6422], ["O", 0.4149, 0.107, 0.8109], ["Si", 0.2388, 0.4153, 0.9054]]}, "definitions": "The barrier for holes is the channel's valence edge less the insulator's, and that for electrons is the insulator's conduction edge less the channel's. By our own rule, the glass's valence edge passes over one filled level for every 20 anions, which in oxides usually puts it 0.2 to 0.7 eV under the highest, and with nitrogen can put it further. Its conduction edge passes over up to as many empty levels that are spread over fewer than ten atoms.", "run_times": ["r²SCAN and HSE06 on the channel's crystal in our DFT code (8 atoms): 26 s on 16 vCPUs (Intel Xeon).", "melt, quench and vibrations of the glass with PET-MAD, 6 runs (97 atoms): 786 to 857 s each on 4 vCPUs (Intel Xeon).", "r²SCAN relaxation of the glass in our DFT code, 6 runs (97 atoms): 129 to 767 s each on 16 vCPUs (AMD EPYC, Intel Xeon).", "levels of the glass in our DFT code, once with HSE06 and twice with dielectric-dependent PBE0, 6 runs (97 atoms): 252 to 488 s each on 16 vCPUs (AMD EPYC, Intel Xeon).", "melt and quench of the insulator on the channel with PET-MAD, 10 runs (206 atoms): 1,014 to 1,780 s each on 16 vCPUs (AMD EPYC).", "r²SCAN relaxation of the stack in our DFT code, 10 runs (206 atoms): 138 to 245 s each on 16 vCPUs (AMD EPYC, Intel Xeon)."]}